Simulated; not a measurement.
{"formula": "W8Fe", "space_group": "I4/mmm", "property": "magnetic moments under pressure", "method": {"name": "r²SCAN, from cells of slightly less and more volume with the shape and atoms relaxed, at 0 K", "program": "dft", "known_error": "In our tests of r²SCAN on three strongly magnetic metals, the net moment's fall with pressure was within 12% of the measured one in two of them, but three times too small in YFe₂, and in 29 crystals whose d ln m/d ln V was 1 or more, another meta-GGA found no magnetic order in half, and typically differed by a factor of two in the rest."}, "notes": ["The values leave out spin–orbit coupling.", "The remaining notes are on the crystal's structure and ground state.", "r²SCAN puts the magnetic metals Cr, Fe and Co too low in energy beside many of their compounds, so one that has been made can seem unstable, most of all where that element is among its competing phases.", "r²SCAN can give a metal moments that are too large, or that the real one lacks, and can choose the wrong order."], "structure": {"cell": {"a": 9.413, "c": 3.154}, "sites": [["W", "8h", 0.3353, 0.3353, 0], ["W", "8i", 0.3308, 0, 0], ["Fe", "2a", 0, 0, 0]], "relaxed_in": "r²SCAN", "starting_structure": "a calculated one from the Alexandria database"}, "values": {"log_moment_slope_with_log_volume": 1.77, "hydrostatic_bulk_modulus_GPa": 297}, "ground_state": {"method": "r²SCAN", "program": "dft", "energy_above_hull_meV_per_atom": 92, "magnetic_order": "antiferromagnetic"}, "notes_on_the_results": {"notes": ["With 2% less and more volume (steps of 0.02 in ln V), and the shape and atoms relaxed, in the same magnetic order, the pressure changes by +6.19 and −5.69 GPa, which is a bulk modulus of 297 GPa. Each 1% of volume changes a by 0.34% and c by 0.31%.", "The integral of the spin density's size, which is 0.40 μB per atom, changes by −3.48% when squeezed and by +3.59% when stretched, so d ln m/d ln V is 1.77."]}, "run_times": {"this_property": ["r²SCAN relaxation in a fixed cell, 5 runs (18 atoms, 324 k-points, spin-polarised): from 16 s (1 step) to 44 s (2 steps) on 16 vCPUs, summing to 3.0 min."]}}